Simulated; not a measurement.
{"formula": "KFe2S3", "space_group": "Cmcm", "property": "infrared spectrum", "method": {"name": "r²SCAN, from the harmonic vibrations at Γ and the Born charges, with those charges from Berry phases, and with the electronic permittivity in HSE06", "program": "dft", "known_error": "In our tests of r²SCAN on 200 measured infrared and Raman lines of 41 crystals, half of the frequencies were within 1.6% and nine in ten within 7%, soft ones worst, but no intensity was compared with a measurement; none of those tests was on a magnet."}, "notes": ["In our tests HSE06's electronic permittivity was 5% below the measured one in MnO, and 7 to 25% below PBEsol+U's in four oxides.", "By symmetry, the optical modes are 5Ag + 6B1g + 3B2g + 4B3g, seen in Raman spectra alone; 4B1u + 5B2u + 4B3u, seen in infrared spectra alone; and 2Au, seen in neither.", "Only a few kinds of bond are examined in naming a mode's motion, so it may also stretch others.", "The magnetic order has less symmetry than the atoms, and the modes are averaged over its domains, so any splitting that it causes is left out.", "The lines are at their harmonic, transverse frequencies. Stability away from Γ wasn't calculated. Intensities are areas, averaged over directions and for a mole of the formula as it's written. A relative one has the largest as 100, and is null where symmetry forbids the line. Brackets give the direction of the field that is absorbed. Only the main shares of the kinetic energy are given.", "The remaining notes are on the crystal's structure and ground state.", "r²SCAN can choose the wrong magnetic order, or give one to a crystal that really has none."], "caution": "The crystal's structure or ground state is in some doubt; see the notes after the results.", "structure": {"cell": {"a": 9.016, "b": 11.21, "c": 5.464}, "sites": [["K", "4c", 0, 0.1709, 0.25], ["Fe", "8e", 0.352, 0, 0], ["S", "4c", 0, 0.6157, 0.25], ["S", "8g", 0.2199, 0.8877, 0.25]], "relaxed_in": "r²SCAN", "starting_structure": "a measured one from the Crystallography Open Database"}, "values": {"infrared_active_lines": 13, "strongest_line_cm-1": 326, "its_intensity_km_per_mol": 501, "total_intensity_km_per_mol": 989, "highest_polar_longitudinal_frequency_cm-1": 418, "lines": [{"frequency_cm-1": 31, "symmetry": "B1g", "relative_intensity": null, "raman_active": true, "kinetic_energy": "S 71%, Fe 26%"}, {"frequency_cm-1": 68, "symmetry": "B2u (∥ b)", "relative_intensity": 12, "raman_active": false, "kinetic_energy": "K 83%"}, {"frequency_cm-1": 73, "symmetry": "Ag", "relative_intensity": null, "raman_active": true, "kinetic_energy": "K 99%"}, {"frequency_cm-1": 75, "symmetry": "B1u (∥ c)", "relative_intensity": 9, "raman_active": false, "kinetic_energy": "K 81%"}, {"frequency_cm-1": 75, "symmetry": "B3g", "relative_intensity": null, "raman_active": true, "kinetic_energy": "K 100%"}, {"frequency_cm-1": 80, "symmetry": "B1g", "relative_intensity": null, "raman_active": true, "kinetic_energy": "K 96%"}, {"frequency_cm-1": 85, "symmetry": "B3u (∥ a)", "relative_intensity": 14, "raman_active": false, "kinetic_energy": "K 84%"}, {"frequency_cm-1": 95, "symmetry": "B2g", "relative_intensity": null, "raman_active": true, "kinetic_energy": "Fe 51%, S 49%"}, {"frequency_cm-1": 98, "symmetry": "B2u (∥ b)", "relative_intensity": 0, "raman_active": false, "kinetic_energy": "S 90%"}, {"frequency_cm-1": 110, "symmetry": "B1u (∥ c)", "relative_intensity": 0, "raman_active": false, "kinetic_energy": "Fe 67%, S 30%"}, {"frequency_cm-1": 125, "symmetry": "Ag", "relative_intensity": null, "raman_active": true, "kinetic_energy": "S 81%, Fe 19%"}, {"frequency_cm-1": 134, "symmetry": "B1g", "relative_intensity": null, "raman_active": true, "kinetic_energy": "S 63%, Fe 36%"}, {"frequency_cm-1": 135, "symmetry": "B3u (∥ a)", "relative_intensity": 0, "raman_active": false, "kinetic_energy": "S 92%"}, {"frequency_cm-1": 151, "symmetry": "B3g", "relative_intensity": null, "raman_active": true, "kinetic_energy": "Fe 60%, S 40%"}, {"frequency_cm-1": 151, "symmetry": "Au", "relative_intensity": null, "raman_active": false, "kinetic_energy": "Fe 75%, S 25%"}, {"frequency_cm-1": 155, "symmetry": "Ag", "relative_intensity": null, "raman_active": true, "kinetic_energy": "S 60%, Fe 40%"}, {"frequency_cm-1": 204, "symmetry": "B2g", "relative_intensity": null, "raman_active": true, "kinetic_energy": "Fe 100%"}, {"frequency_cm-1": 218, "symmetry": "B1g", "relative_intensity": null, "raman_active": true, "kinetic_energy": "Fe 55%, S 45%"}, {"frequency_cm-1": 219, "symmetry": "B2u (∥ b)", "relative_intensity": 0, "raman_active": false, "kinetic_energy": "Fe 57%, S 43%"}, {"frequency_cm-1": 293, "symmetry": "B3g", "relative_intensity": null, "raman_active": true, "kinetic_energy": "S 98%", "motion": "stretches Fe–S"}, {"frequency_cm-1": 295, "symmetry": "B3u (∥ a)", "relative_intensity": 0, "raman_active": false, "kinetic_energy": "S 89%", "motion": "stretches Fe–S"}, {"frequency_cm-1": 305, "symmetry": "Au", "relative_intensity": null, "raman_active": false, "kinetic_energy": "S 75%, Fe 25%", "motion": "stretches Fe–S"}, {"frequency_cm-1": 306, "symmetry": "B1u (∥ c)", "relative_intensity": 1, "raman_active": false, "kinetic_energy": "S 72%, Fe 28%", "motion": "stretches Fe–S"}, {"frequency_cm-1": 311, "symmetry": "Ag", "relative_intensity": null, "raman_active": true, "kinetic_energy": "S 90%", "motion": "stretches Fe–S"}, {"frequency_cm-1": 324, "symmetry": "B3g", "relative_intensity": null, "raman_active": true, "kinetic_energy": "S 62%, Fe 38%", "motion": "stretches Fe–S"}, {"frequency_cm-1": 326, "symmetry": "B1u (∥ c)", "relative_intensity": 100, "raman_active": false, "kinetic_energy": "S 53%, Fe 47%", "motion": "stretches Fe–S"}, {"frequency_cm-1": 327, "symmetry": "B1g", "relative_intensity": null, "raman_active": true, "kinetic_energy": "S 60%, Fe 40%", "motion": "stretches Fe–S"}, {"frequency_cm-1": 331, "symmetry": "B2g", "relative_intensity": null, "raman_active": true, "kinetic_energy": "S 51%, Fe 49%", "motion": "stretches Fe–S"}, {"frequency_cm-1": 349, "symmetry": "B2u (∥ b)", "relative_intensity": 3, "raman_active": false, "kinetic_energy": "S 58%, Fe 42%", "motion": "stretches Fe–S"}, {"frequency_cm-1": 368, "symmetry": "B3u (∥ a)", "relative_intensity": 38, "raman_active": false, "kinetic_energy": "S 72%, Fe 28%", "motion": "stretches Fe–S"}, {"frequency_cm-1": 393, "symmetry": "Ag", "relative_intensity": null, "raman_active": true, "kinetic_energy": "S 69%, Fe 31%", "motion": "stretches Fe–S"}, {"frequency_cm-1": 406, "symmetry": "B2u (∥ b)", "relative_intensity": 20, "raman_active": false, "kinetic_energy": "S 58%, Fe 42%", "motion": "stretches Fe–S"}, {"frequency_cm-1": 410, "symmetry": "B1g", "relative_intensity": null, "raman_active": true, "kinetic_energy": "S 57%, Fe 43%", "motion": "stretches Fe–S"}]}, "ground_state": {"method": "r²SCAN", "program": "dft", "energy_above_hull_meV_per_atom": 0, "magnetic_order": "antiferromagnetic"}, "notes_on_the_results": {"notes": ["The Born charges, as means over directions and each element's atoms, are 1.40 for K, 1.18 for Fe and −1.26 for S. A line's dipole needn't follow from the mean Born charges, since their principal values run from 0.41 to 2.42 for Fe and from −2.08 to −0.19 for S.", "The remaining notes are on the crystal's structure and ground state.", "Without a U, the gap in r²SCAN of a compound with moments on an open d shell can be several times too narrow."]}, "run_times": {"this_property": ["r²SCAN finite-difference Γ-point phonons with their ground state (24 atoms, 48 k-points, spin-polarised): 8.6 min on 16 vCPUs (AMD EPYC).", "r²SCAN single point with Berry-phase polarisation, 23 runs (24 atoms, 126 k-points, spin-polarised): 18 s to 2.4 min each on 16 vCPUs, summing to 36 min.", "HSE06 single point (24 atoms, 18 k-points, spin-polarised): 62 s on 16 vCPUs (AMD EPYC).", "HSE06 DFPT permittivity and Born charges with their ground state (24 atoms, 18 k-points, further k-points of its own for the field's response, spin-polarised): 13 min on 32 vCPUs (Intel Xeon).", "Together these used 19 vCPU-hours."]}}